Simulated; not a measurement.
{"title": "Selective deposition: MoCl₅ [molybdenum pentachloride] on a layer of the inhibitor ethanedithiol [1,2-ethanedithiol] on amorphous Si₃N₄ with 4.3 NH₂ and 4.3 NH per nm²", "layer": {"each_molecule_binds_by": "ethanedithiol + NH₂* → C₂H₅S₂* + NH₃", "molecules_in_the_full_cell": 4, "molecules_per_nm2": 3.4, "note": "The layer is taken as given here, whether or not it would form and last at a process's temperature."}, "notation": "A star marks what is bound to the surface, and an inhibitor's group is written as its formula in square brackets.", "series": [{"series": "Selective deposition: MoCl₅ [molybdenum pentachloride] on a layer of ethanedithiol [1,2-ethanedithiol] on each surface", "what_changes": "the surface"}, {"series": "Selective deposition: each precursor on a layer of ethanedithiol [1,2-ethanedithiol] on amorphous Si₃N₄ with 4.3 NH₂ and 4.3 NH per nm²", "what_changes": "the precursor"}, {"series": "Selective deposition: MoCl₅ [molybdenum pentachloride] on a layer of each inhibitor on amorphous Si₃N₄ with 4.3 NH₂ and 4.3 NH per nm²", "what_changes": "the inhibitor"}], "method": {"slab": "The slab was cut from a glass that learned NEP potentials quenched from the melt, and that r²SCAN+rVV10 relaxed to zero stress. Its lower part is held, and the cut bonds there are capped with H. The learned PET-MAD-S 1.6 annealed both the glass and the slab's top, and r²SCAN+rVV10 then chose among several forms. Learned potentials proposed the layer's packing. For this record DFT relaxed all but the 39 held atoms of the slab's 129 (Si₃₁C₈H₄₀N₄₂S₈), in a periodic cell of 10.73 by 10.87 Å at 87° (1.16 nm²) that is 27.5 Å high. Those atoms and that height are the full layer's.", "dft": "Plane-wave PAW DFT, with a cutoff of 510 eV (around which the plane waves fade out), the Γ point alone, Gaussian smearing of 0.01 eV and a dipole correction. Each gas is one molecule in a box, at the same cutoff. Structures were converged on r²SCAN+rVV10's own forces, to 0.05 eV/Å, or at worst 0.1, unless a doubt says otherwise, by our optimiser, in which a learned potential only chooses the next point. Each energy is then a single point with a search for lower electronic states, magnetic ones included. The values in HSE06-D3(BJ), optB88-vdW and rev-vdW-DF2 are such single points on r²SCAN+rVV10's structures, and not those methods' own minima or saddles.", "search": "The structures were proposed by the potential PET-MAD (PET-MAD-S 1.6, learned from r²SCAN without spin), with D3(BJ) added. For binding, the whole precursor was dropped on the layer from up to 32 starts, and the lowest were briefly annealed with the layer. A reaction's own start counts as bound too, unless the potential's way in to it has a hump that would hinder it. A lower start behind such a hump is noted, or listed as a reaction if it binds by over 1.8 eV. Each search's energies count from the lowest, in DFT, of a few forms of the layer alone, among them any lower one that it had itself made. These reactions were searched, unless a note says otherwise: the sort that is fastest on the clean face and up to two others, at the roomiest places that the layer leaves, and the likeliest of a few sorts of attack on the inhibitor. For each, the precursor was lowered into the layer from up to 32 starts, held with its bonds half made, and annealed. The lowest structures were climbed to saddles, or scanned along those bonds. Where the top was low, the precursor was also drawn back out by stages, to look for a higher point on its way in. DFT then converged the best path's top and its products, but didn't follow the path between them. A saddle has a negative curvature in DFT along the reacting bonds, and may have soft unstable motions besides. Where none was reached, the top is a structure that springs held, without the springs' energy, which can lie above or below the true saddle. Where the way in has a top too, the values are for the one whose free energy at 500 K is estimated to be higher, and each rate takes whichever is higher by its own method and temperature. A second learned potential also annealed some of the best structures, and its structure is used where DFT found that clearly lower. A lower pose or path, or another reaction altogether, may exist.", "states": "All of these are r²SCAN+rVV10's, unless a key names another method. An atom's number is its place in the cell, and a bonded neighbour is any atom within about 1.3 times the sum of the covalent radii, which at a saddle can be a mere contact. Energies count from the surface before the step, with any arriving gas far away. Atoms' moments are Hirshfeld's. A slab's gap and edges are those of the whole thin slab at its k-points, surface states and underside included, so they aren't the material's own. The dipole is the whole cell's, and is positive where its positive end is on top. The room above a site is the mean distance to the inhibitors' nearest heavy atom from points 1.5, 3 and 4.5 Å above it, each counted up to 6 Å. Positions are those of the precursor and the atoms that hold it, with the vacuum along +z.", "rates": "Rates are by transition-state theory, from each named method's energies on r²SCAN+rVV10's structures, with a value for each temperature. The spread is the range of the methods' logarithms. rev-vdW-DF2 and optB88-vdW are close kin, so their agreement shows little. Gases are ideal, with their translation, rigid rotation, symmetry number and spin. Calculated vibrations are r²SCAN+rVV10's harmonic ones, of the whole molecule and of the surface's light atoms that it engages. A small imaginary one counts as real, and any under 50 cm⁻¹ is raised to that. Vibrations from the clean face are r²SCAN+rVV10's harmonic ones for the same sort of state without the inhibitor, so they leave out any entropy that crowding takes. Estimated vibrations come from a rule of ours, which turns a gas's rigid motions into soft vibrations and is fitted to calculated ones, so their prefactors are only typical ones. On 919 calculated states, most of them outside that fit, it misses the free energy's thermal part by 12% on average (about 13-fold in a rate at 280 °C), and by far more with bulky ligands, so it's shifted to match a like calculated state where there is one. Every site is taken to cover 0.2 nm², to match the calculated one, to ignore its neighbours and to trap each molecule that strikes it while it's empty. Desorption follows from that by detailed balance. “At once” marks a constant over kT/h, about 10¹³ s⁻¹, where this theory fails and no spread is given. A reaction's rate is how fast an unreacted site is converted for good, if that were its only reaction. A product can fall back until its by-product leaves, or until a further step uses it up, which is assumed to take a second. Only the time that a site spends unreacted is counted, so a rate can exceed that step's. The rate includes the wait for a molecule, so it can't exceed the collisions, and methods that all reach that limit may still differ on the barrier. Tunnelling, other conformers and a weakly bound molecule's free gliding are left out, so the spread isn't the whole error. These are single steps on an ideal face, and not rates of growth."}, "known_errors": ["This method's transition states missed our check against measurements: r²SCAN+rVV10 put 18 of 19, mostly of small molecules on silicon and metals, lower against the gas than experiments do, and was off by 0.38 eV on average (76% of their mean size, or 3.7 decades in a rate at 250 °C), and rev-vdW-DF2 by 0.30 eV (59%). A second check judged r²SCAN+rVV10's mean errors by pass marks that we fixed beforehand. Its measurements are mostly of small molecules, and its desorptions mostly of weakly bound ones, near 200 K. The 55 free-energy barriers to desorption from metals were 22% off, mostly too high, which passes, but is no better than guessing one value for all (rev-vdW-DF2 was 30% off, mostly too low, and misses). Without Au and Ag r²SCAN+rVV10's error is 32%, which would miss. The 31 on bare oxides and graphite were 18% off, which passes (rev-vdW-DF2 was 29% off, and misses). The 20 prefactors of desorption were 1.5 decades off, mostly too high, which only just passes, but is no better than guessing one value for all. The 16 free-energy barriers to a first reaction on metals were 26% off, mostly too low, which misses (rev-vdW-DF2 was 26% off, mostly too low, and misses). The 14 free-energy barriers to a layer's decomposition on metals were 51% off, mostly too high, which misses, and is no better than guessing one value for all (rev-vdW-DF2 was 50% off, and misses). The worst was four times too high, in a perfect layer that left its fragments no free site, and 3 more layers gave no value. The 10 chances that a precursor reacts at a collision were 4.2 decades off, too high in 8, which misses, and is no better than guessing one value for all (rev-vdW-DF2 was 4.0 decades off, too high in 8, and misses). About half of those references are our estimates from the dose that saturates a face, whereas the calculation is for its best site. The 12 chances that H₂ or CH₄ reacts at a collision with a metal were 1.6 decades off, too high in 12, which passes (rev-vdW-DF2 was 1.0 decades off, too high in 10, and passes). The 43 full layers' densities were 27% off, which misses. On metals the outcome was right for 42 of 43 molecules that react on heating, and 18 of 27 that leave whole, which misses. Another 5 of its slowest cases hadn't ended. No rate was checked for a precursor of Mo, Ru or Hf, on a native oxide, or for any precursor on a layer.", "The layer is one packing in a small periodic cell, on an ideal slab, and a missing molecule repeats in every cell. A real layer has a range of gaps, and boundaries and dirt, and can spread aside to make room. A co-reactant can also change it, as by hydrolysing a silane's remaining ligands. So these numbers don't say whether a real film grows. No barrier in a layer has been checked against a measurement.", "Forty cases on layers were searched again, from another seed and with twice the effort. In r²SCAN+rVV10, 76 bound states moved by 0.06 eV on average (5% of the binding), and three were lower by 0.2 to 0.9 eV. 126 reactions' tops moved by 0.15 eV (13% of their mean distance from the gas's level): 12 were lower by 0.2 to 1.3 eV, and 14 higher by 0.2 to 1.0. So the fastest rate at 250 °C moved over a hundredfold on 17 of 75 faces. Both searches share their potentials and their rules for sites, and can miss the same path.", "Outside the rates, energies are electronic ones, extrapolated to no smearing, with no zero-point, thermal or entropy terms and no spin–orbit coupling. They hold for this slab and coverage, and the slab's size wasn't varied for this case.", "These are calculated steps on ideal slabs, and no forecast of whether or where a film grows, even where the methods agree. A rule that we built on such steps called 22 of 50 published cases of selective deposition rightly (44%), where always saying “no selectivity” gets 25.", "The Si₃N₄ slab isn't in its lowest form. The values here count from the slab as it was prepared, unless they say otherwise."], "doubts": ["This is one patch of 1.2 nm² of one glass, whose sites differ from each other and from other patches'. Its top has tetrahedra that share an edge, which may be unusually reactive."], "on_the_full_layer": {"the_layer_alone": {"room_above_the_roomiest_site_Å": 2.9, "gap_eV": {"r²SCAN+rVV10": 3.81, "HSE06-D3(BJ)": 4.63}, "band_edges_from_the_vacuum_eV": {"r²SCAN+rVV10": {"highest_filled": -5.97, "lowest_empty": -2.17}, "HSE06-D3(BJ)": {"highest_filled": -6.51, "lowest_empty": -1.87}}, "dipole_e_Å": -0.51}, "binding": {"value": {"quantity": "adsorption energy of the whole precursor, which is negative where it binds", "eV": {"r²SCAN+rVV10": -1.07, "HSE06-D3(BJ)": -1.2, "optB88-vdW": -1.18, "rev-vdW-DF2": -1.0}, "agreement": "The slab's 4 methods with dispersion agree on the sign, and span 0.20 eV, or 19% of r²SCAN+rVV10's value."}, "held_by": "bonding of its Mo to an inhibitor's S", "shortest_distances_Å": {"its Mo to an inhibitor's S": 2.67}, "height_of_its_Mo_above_the_undisturbed_layer's_highest_heavy_atom_Å": 1.9, "bader_charge_of_the_bound_molecule_e": -0.2, "notes_on_the_results": {"doubts": ["The search met a form of the layer that lies 0.21 eV below the one that it was given, and its energies count from that."]}}, "reactions": [{"sort": "exchange of its Cl with the face's N–H", "equation": "N–H* + MoCl₅ → N–MoCl₄* + HCl"}, {"sort": "an attack at the inhibitor's own S–H", "equation": "[C₂H₄S₂]H* + MoCl₅ → [C₂H₄S₂]MoCl₄* + HCl", "outcome": "DFT converged a saddle, which in the learned potential leads from the whole precursor to the products. On the way in between the inhibitors, the potential found no hump that lay above both its own top of the reaction and a level 1.1 eV under the gas.", "values": [{"quantity": "energy of the saddle, from the layer and the gas apart", "eV": {"r²SCAN+rVV10": -0.34, "HSE06-D3(BJ)": -0.4, "optB88-vdW": -0.42, "rev-vdW-DF2": -0.27}, "agreement": "The slab's 4 methods with dispersion agree on the sign, and span 0.15 eV, or 44% of r²SCAN+rVV10's value."}, {"quantity": "barrier, from the bound precursor to the saddle", "eV": {"r²SCAN+rVV10": 0.73, "HSE06-D3(BJ)": 0.8, "optB88-vdW": 0.76, "rev-vdW-DF2": 0.73}, "agreement": "The slab's 4 methods with dispersion span 0.07 eV, or 10% of r²SCAN+rVV10's value."}, {"quantity": "reaction energy with all the products on the surface, from the layer and the gas apart", "eV": {"r²SCAN+rVV10": -0.98, "HSE06-D3(BJ)": -1.14, "optB88-vdW": -1.12, "rev-vdW-DF2": -0.92}, "agreement": "The slab's 4 methods with dispersion agree on the sign, and span 0.22 eV, or 22% of r²SCAN+rVV10's value."}, {"quantity": "reaction energy with its last product in the gas, from the layer and the gas apart", "eV": {"r²SCAN+rVV10": -0.56, "HSE06-D3(BJ)": -0.71, "optB88-vdW": -0.65, "rev-vdW-DF2": -0.53}, "agreement": "The slab's 4 methods with dispersion agree on the sign, and span 0.18 eV, or 32% of r²SCAN+rVV10's value."}], "states": [{"state": "the reaction's top", "energy_eV": -0.34, "lengths_Å": {"H102–Cl131": 1.51, "Mo130–S97": 2.5, "S97–H102": 1.66, "Mo130–Cl131": 2.68}, "height_of_its_Mo_above_the_undisturbed_layer's_highest_heavy_atom_Å": 1.7, "bonded_neighbours_Å": {"S97": "H102 1.66, C96 1.82, Mo130 2.50", "H102": "Cl131 1.51, S97 1.66", "Mo130": "Cl134 2.23, Cl135 2.27, Cl132 2.29, Cl133 2.32, Cl131 2.68, S97 2.50", "Cl131": "H102 1.51, Mo130 2.68"}, "bader_charges_e": {"S97": -0.25, "H102": 0.34, "Mo130": 2.0, "Cl131": -0.46}, "moments_muB": {"cell": 1.0, "Mo130": 0.88}, "gap_eV": {"r²SCAN+rVV10": 0.21, "HSE06-D3(BJ)": 0.94}, "dipole_e_Å": -0.54}, {"state": "the products on the surface", "energy_eV": -0.98, "lengths_Å": {"H102–Cl131": 1.32, "Mo130–S97": 2.24, "S97–H102": 4.93, "Mo130–Cl131": 4.97}, "height_of_its_Mo_above_the_undisturbed_layer's_highest_heavy_atom_Å": 1.5, "bonded_neighbours_Å": {"S97": "C96 1.82, Mo130 2.24", "H102": "Cl131 1.32", "Mo130": "Cl134 2.23, Cl135 2.28, Cl132 2.31, Cl133 2.34, S97 2.24", "Cl131": "H102 1.32"}, "bader_charges_e": {"S97": -0.19, "H102": 0.33, "Mo130": 1.94, "Cl131": -0.4}, "moments_muB": {"cell": 1.0, "Mo130": 0.8}, "gap_eV": {"r²SCAN+rVV10": 0.37, "HSE06-D3(BJ)": 1.18}, "dipole_e_Å": -0.67}, {"state": "the surface without what leaves", "energy_eV": -0.56, "lengths_Å": {"Mo130–S97": 2.24}, "height_of_its_Mo_above_the_undisturbed_layer's_highest_heavy_atom_Å": 1.5, "bonded_neighbours_Å": {"S97": "C96 1.82, Mo130 2.24", "Mo130": "Cl134 2.24, Cl135 2.27, Cl132 2.31, Cl133 2.34, S97 2.24"}, "bader_charges_e": {"S97": -0.2, "Mo130": 1.94}, "moments_muB": {"cell": 1.0, "Mo130": 0.8}, "gap_eV": {"r²SCAN+rVV10": 0.22, "HSE06-D3(BJ)": 1.01}, "dipole_e_Å": -0.53}], "positions_Å": {"the reaction's top": "C96 2.77 6.30 16.16; S97 4.35 6.57 17.03; H102 3.66 7.21 18.40; Mo130 4.78 4.96 18.89; Cl131 3.17 6.91 19.79; Cl132 3.00 3.78 18.06; Cl133 6.54 6.46 19.03; Cl134 4.61 4.42 21.04; Cl135 6.20 3.39 18.10"}, "notes_on_the_results": {"doubts": ["The search met a form of the layer that lies 0.21 eV below the one that it was given, and its energies count from that."]}}], "not_searched": ["The clean face's reaction MoCl₅ → MoCl₅*, with new covalent bonds wasn't searched here."], "rates": {"celsius": [250, 400, 550], "gas_pressure_Pa": 10, "log10_collisions_with_a_site_per_second": [4.1, 4.1, 4.0], "the_whole_molecule": {"vibrations": "estimated", "entropy_of_adsorption_J_per_mol_K_at_400_C_and_1_bar": -188, "desorption": {"log10_prefactor_per_second_at_400_C": 17.7, "arrhenius_activation_energy_eV_at_400_C": {"r²SCAN+rVV10": 1.01, "rev-vdW-DF2": 0.94, "optB88-vdW": 1.12, "HSE06-D3(BJ)": 1.14}, "log10_rate_constant_per_second": {"r²SCAN+rVV10": [8.0, 10.1, 11.5], "rev-vdW-DF2": [8.6, 10.6, 11.9], "optB88-vdW": [6.9, 9.3, 10.8], "HSE06-D3(BJ)": [6.7, 9.2, 10.7], "spread": [1.9, 1.4, 1.2]}}, "log10_share_of_sites_taken_if_it_did_not_react": {"r²SCAN+rVV10": [-3.8, -6.1, -7.5], "rev-vdW-DF2": [-4.4, -6.5, -7.8], "optB88-vdW": [-2.7, -5.2, -6.8], "HSE06-D3(BJ)": [-2.5, -5.1, -6.6], "spread": [1.9, 1.4, 1.2]}}, "reactions": [{"equation": "N–H* + MoCl₅ → N–MoCl₄* + HCl"}, {"equation": "[C₂H₄S₂]H* + MoCl₅ → [C₂H₄S₂]MoCl₄* + HCl, where the inhibitor's group is in square brackets", "vibrations": "calculated and estimated", "over_its_transition_state_from_the_bound_molecule": {"log10_prefactor_per_second_at_400_C": 13.2, "arrhenius_activation_energy_eV_at_400_C": {"r²SCAN+rVV10": 0.73, "rev-vdW-DF2": 0.73, "optB88-vdW": 0.77, "HSE06-D3(BJ)": 0.81}, "log10_rate_constant_per_second": {"r²SCAN+rVV10": [6.2, 7.7, 8.7], "rev-vdW-DF2": [6.2, 7.7, 8.7], "optB88-vdW": [5.8, 7.4, 8.5], "HSE06-D3(BJ)": [5.5, 7.2, 8.3], "spread": [0.7, 0.5, 0.4]}}, "log10_reverse_rate_constant_per_second": {"r²SCAN+rVV10": [7.3, 8.6, 9.5], "rev-vdW-DF2": [7.2, 8.6, 9.5], "optB88-vdW": [6.7, 8.2, 9.2], "HSE06-D3(BJ)": [6.4, 7.9, 9.0], "spread": [0.9, 0.7, 0.5]}, "desorption_of_its_by_product": {"log10_rate_constant_per_second": {"r²SCAN+rVV10": [13.0, "at once", "at once"], "rev-vdW-DF2": ["at once", "at once", "at once"], "optB88-vdW": [12.5, "at once", "at once"], "HSE06-D3(BJ)": [12.9, "at once", "at once"]}}, "log10_chance_that_a_colliding_molecule_reacts_before_it_leaves": {"r²SCAN+rVV10": [-1.8, -2.4, -2.8], "rev-vdW-DF2": [-2.4, -2.9, -3.2], "optB88-vdW": [-1.1, -1.9, -2.3], "HSE06-D3(BJ)": [-1.3, -2.0, -2.4], "spread": [1.3, 1.0, 0.9]}, "log10_rate_per_site_per_second_if_it_were_the_only_reaction": {"r²SCAN+rVV10": [2.3, 1.7, 1.3], "rev-vdW-DF2": [1.7, 1.2, 0.9], "optB88-vdW": [3.1, 2.2, 1.7], "HSE06-D3(BJ)": [2.9, 2.1, 1.6], "spread": [1.4, 1.0, 0.8]}}]}}, "on_the_layer_with_one_molecule_missing": {"the_layer_alone": {"room_above_the_roomiest_site_Å": 3.9, "gap_eV": {"r²SCAN+rVV10": 4.1, "HSE06-D3(BJ)": 4.98}, "band_edges_from_the_vacuum_eV": {"r²SCAN+rVV10": {"highest_filled": -5.93, "lowest_empty": -1.83}, "HSE06-D3(BJ)": {"highest_filled": -6.52, "lowest_empty": -1.54}}, "dipole_e_Å": -0.41}, "binding": {"value": {"quantity": "adsorption energy of the whole precursor, which is negative where it binds", "eV": {"r²SCAN+rVV10": -1.33, "HSE06-D3(BJ)": -1.43, "optB88-vdW": -1.42, "rev-vdW-DF2": -1.2}, "agreement": "The slab's 4 methods with dispersion agree on the sign, and span 0.23 eV, or 17% of r²SCAN+rVV10's value."}, "held_by": "bonding of its Mo to an inhibitor's S", "shortest_distances_Å": {"its Mo to an inhibitor's S": 2.63}, "height_of_its_Mo_above_the_undisturbed_layer's_highest_heavy_atom_Å": 0.7, "bader_charge_of_the_bound_molecule_e": -0.32, "notes_on_the_results": {"doubts": ["The search met a form of the layer that lies 0.21 eV below the one that it was given, and its energies count from that."]}}, "reactions": [{"sort": "exchange of its Cl with the face's N–H", "equation": "N–H* + MoCl₅ → N–MoCl₄* + HCl"}, {"sort": "an attack at the inhibitor's own S–H", "equation": "[C₂H₄S₂]H* + MoCl₅ → [C₂H₄S₂]MoCl₄* + HCl", "outcome": "DFT converged a saddle, which in the learned potential leads from the whole precursor to the products. On the way in between the inhibitors, the potential found no hump that lay above both its own top of the reaction and a level 1.1 eV under the gas.", "values": [{"quantity": "energy of the saddle, from the layer and the gas apart", "eV": {"r²SCAN+rVV10": -0.59, "HSE06-D3(BJ)": -0.59, "optB88-vdW": -0.73, "rev-vdW-DF2": -0.53}, "agreement": "The slab's 4 methods with dispersion agree on the sign, and span 0.20 eV, or 34% of r²SCAN+rVV10's value."}, {"quantity": "barrier, from the bound precursor to the saddle", "eV": {"r²SCAN+rVV10": 0.74, "HSE06-D3(BJ)": 0.84, "optB88-vdW": 0.69, "rev-vdW-DF2": 0.67}, "agreement": "The slab's 4 methods with dispersion span 0.17 eV, or 23% of r²SCAN+rVV10's value."}, {"quantity": "reaction energy with all the products on the surface, from the layer and the gas apart", "eV": {"r²SCAN+rVV10": -1.04, "HSE06-D3(BJ)": -1.21, "optB88-vdW": -1.23, "rev-vdW-DF2": -0.99}, "agreement": "The slab's 4 methods with dispersion agree on the sign, and span 0.24 eV, or 23% of r²SCAN+rVV10's value."}, {"quantity": "reaction energy with its last product in the gas, from the layer and the gas apart", "eV": {"r²SCAN+rVV10": -0.79, "HSE06-D3(BJ)": -0.96, "optB88-vdW": -0.93, "rev-vdW-DF2": -0.77}, "agreement": "The slab's 4 methods with dispersion agree on the sign, and span 0.19 eV, or 24% of r²SCAN+rVV10's value."}], "states": [{"state": "the reaction's top", "energy_eV": -0.59, "lengths_Å": {"H114–Cl125": 1.48, "Mo124–S109": 2.45, "S109–H114": 1.7, "Mo124–Cl125": 2.76}, "height_of_its_Mo_above_the_undisturbed_layer's_highest_heavy_atom_Å": 0.7, "bonded_neighbours_Å": {"S109": "H114 1.70, C108 1.83, Mo124 2.45", "H114": "Cl125 1.48, S109 1.70", "Mo124": "Cl129 2.25, Cl128 2.25, Cl126 2.30, Cl127 2.36, Cl125 2.76, S109 2.45", "Cl125": "H114 1.48, Mo124 2.76"}, "bader_charges_e": {"S109": -0.32, "H114": 0.33, "Mo124": 1.97, "Cl125": -0.47}, "moments_muB": {"cell": 1.0, "Mo124": 1.04}, "gap_eV": {"r²SCAN+rVV10": 0.02, "HSE06-D3(BJ)": 0.21}, "dipole_e_Å": -0.45}, {"state": "the products on the surface", "energy_eV": -1.04, "lengths_Å": {"H114–Cl125": 1.29, "Mo124–S109": 2.22, "S109–H114": 5.06, "Mo124–Cl125": 3.71}, "height_of_its_Mo_above_the_undisturbed_layer's_highest_heavy_atom_Å": 0.4, "bonded_neighbours_Å": {"S109": "C108 1.84, Mo124 2.22", "H114": "Cl125 1.29", "Cl125": "H114 1.29"}, "bader_charges_e": {"S109": -0.23, "H114": 0.32, "Mo124": 1.91, "Cl125": -0.34}, "moments_muB": {"cell": 1.0, "Mo124": 0.9, "Cl126": 0.11}, "gap_eV": {"r²SCAN+rVV10": 0.02, "HSE06-D3(BJ)": 0.54}, "dipole_e_Å": -0.39}, {"state": "the surface without what leaves", "energy_eV": -0.79, "lengths_Å": {"Mo124–S109": 2.23}, "height_of_its_Mo_above_the_undisturbed_layer's_highest_heavy_atom_Å": 0.4, "bonded_neighbours_Å": {"S109": "C108 1.84, Mo124 2.23", "Mo124": "S109 2.23, Cl128 2.27, Cl129 2.27, Cl126 2.31, Cl127 2.36"}, "bader_charges_e": {"S109": -0.24, "Mo124": 1.91}, "moments_muB": {"cell": 1.0, "Mo124": 0.9, "Cl126": 0.11}, "gap_eV": {"r²SCAN+rVV10": 0.03, "HSE06-D3(BJ)": 0.53}, "dipole_e_Å": -0.32}], "positions_Å": {"the reaction's top": "C108 -0.46 0.22 17.11; S109 -2.06 0.18 16.22; H114 -2.53 1.79 16.50; Mo124 -3.97 0.15 17.75; Cl125 -3.34 2.78 17.24; Cl126 -2.51 0.11 19.53; Cl127 -5.17 0.08 15.72; Cl128 -4.39 -2.05 18.02; Cl129 -5.64 1.21 18.83"}, "notes_on_the_results": {"doubts": ["The search met a form of the layer that lies 0.21 eV below the one that it was given, and its energies count from that."]}}], "not_searched": ["The clean face's reaction MoCl₅ → MoCl₅*, with new covalent bonds wasn't searched here."], "rates": {"celsius": [250, 400, 550], "gas_pressure_Pa": 10, "log10_collisions_with_a_site_per_second": [4.1, 4.1, 4.0], "the_whole_molecule": {"vibrations": "estimated", "entropy_of_adsorption_J_per_mol_K_at_400_C_and_1_bar": -186, "desorption": {"log10_prefactor_per_second_at_400_C": 17.6, "arrhenius_activation_energy_eV_at_400_C": {"r²SCAN+rVV10": 1.28, "rev-vdW-DF2": 1.15, "optB88-vdW": 1.37, "HSE06-D3(BJ)": 1.37}, "log10_rate_constant_per_second": {"r²SCAN+rVV10": [5.3, 8.0, 9.8], "rev-vdW-DF2": [6.5, 9.0, 10.6], "optB88-vdW": [4.4, 7.4, 9.2], "HSE06-D3(BJ)": [4.4, 7.3, 9.2], "spread": [2.1, 1.7, 1.4]}}, "log10_share_of_sites_taken_if_it_did_not_react": {"r²SCAN+rVV10": [-1.2, -4.0, -5.7], "rev-vdW-DF2": [-2.4, -4.9, -6.5], "optB88-vdW": [-0.5, -3.3, -5.2], "HSE06-D3(BJ)": [-0.4, -3.3, -5.1], "spread": [2.0, 1.6, 1.4]}}, "reactions": [{"equation": "N–H* + MoCl₅ → N–MoCl₄* + HCl"}, {"equation": "[C₂H₄S₂]H* + MoCl₅ → [C₂H₄S₂]MoCl₄* + HCl, where the inhibitor's group is in square brackets", "vibrations": "calculated and estimated", "over_its_transition_state_from_the_bound_molecule": {"log10_prefactor_per_second_at_400_C": 13.2, "arrhenius_activation_energy_eV_at_400_C": {"r²SCAN+rVV10": 0.74, "rev-vdW-DF2": 0.68, "optB88-vdW": 0.69, "HSE06-D3(BJ)": 0.84}, "log10_rate_constant_per_second": {"r²SCAN+rVV10": [6.0, 7.6, 8.7], "rev-vdW-DF2": [6.7, 8.1, 9.1], "optB88-vdW": [6.6, 8.0, 9.0], "HSE06-D3(BJ)": [5.1, 6.9, 8.1], "spread": [1.6, 1.2, 1.0]}}, "log10_reverse_rate_constant_per_second": {"r²SCAN+rVV10": [9.3, 10.2, 10.9], "rev-vdW-DF2": [9.1, 10.1, 10.7], "optB88-vdW": [8.9, 9.9, 10.6], "HSE06-D3(BJ)": [7.6, 8.9, 9.8], "spread": [1.7, 1.3, 1.1]}, "desorption_of_its_by_product": "at once", "log10_chance_that_a_colliding_molecule_reacts_before_it_leaves": {"r²SCAN+rVV10": [-0.1, -0.6, -1.1], "rev-vdW-DF2": [-0.2, -1.0, -1.5], "optB88-vdW": [0.0, -0.1, -0.4], "HSE06-D3(BJ)": [-0.1, -0.6, -1.2], "spread": [0.2, 0.9, 1.1]}, "log10_rate_per_site_per_second_if_it_were_the_only_reaction": {"r²SCAN+rVV10": [4.1, 3.5, 2.9], "rev-vdW-DF2": [3.9, 3.1, 2.5], "optB88-vdW": [4.1, 4.0, 3.6], "HSE06-D3(BJ)": [4.0, 3.5, 2.9], "spread": [0.2, 0.9, 1.1]}}]}}, "run_times": ["annealing of the layer with the learned potential PET-MAD and D3(BJ), 2 runs (123 to 129 atoms): 1,057 to 1,089 s each on 16 vCPUs (AMD EPYC, Intel Xeon).", "search for the precursor's poses on the layer with the learned potential PET-MAD and D3(BJ), 2 runs (129 to 135 atoms): 633 to 650 s each on 16 vCPUs (AMD EPYC, Intel Xeon).", "search for the precursor's reaction in the layer with the learned potential PET-MAD and D3(BJ), 4 runs (129 to 135 atoms): 2,350 to 3,795 s each on 16 vCPUs (AMD EPYC).", "r²SCAN+rVV10 relaxation of a molecule in the DFT code, with the learned potential PET-MAD choosing the steps, 2 runs (2 to 6 atoms): 12 to 102 s each on 8 vCPUs (AMD EPYC).", "r²SCAN+rVV10 single point of a molecule in the DFT code, with a search for lower electronic states, 2 runs (2 to 6 atoms): 12 to 49 s each on 8 vCPUs (AMD EPYC).", "r²SCAN+rVV10 relaxation, with the learned potential PET-MAD choosing the steps, 21 runs (123 to 135 atoms): 17 to 1,056 s each on 16 vCPUs (AMD EPYC, Intel Xeon).", "anneals by molecular dynamics, and relaxations with a learned potential, and not DFT, 6 runs (129 to 135 atoms): 97 to 192 s each on one shared H100.", "r²SCAN+rVV10 single point, with a search for lower electronic states, 16 runs (123 to 135 atoms): 61 to 653 s each on 16 vCPUs (AMD EPYC, Intel Xeon).", "r²SCAN+rVV10 search for a saddle in the DFT code, with the learned potential PET-MAD choosing the steps, 7 runs (129 to 135 atoms): 161 to 2,115 s each on 16 vCPUs (AMD EPYC, Intel Xeon).", "rev-vdW-DF2 single point, with a search for lower electronic states, 2 runs (123 to 129 atoms): 169 to 174 s each on 16 vCPUs (Intel Xeon).", "optB88-vdW single point, with a search for lower electronic states, 2 runs (123 to 129 atoms): 41 to 86 s each on 16 vCPUs (AMD EPYC, Intel Xeon).", "HSE06-D3(BJ) single point, with a search for lower electronic states, 2 runs (123 to 129 atoms): 132 to 187 s each on 16 vCPUs (AMD EPYC, Intel Xeon).", "rev-vdW-DF2 single point of a molecule in the DFT code, with a search for lower electronic states, 2 runs (2 to 6 atoms): 10 to 35 s each on 8 vCPUs (AMD EPYC).", "optB88-vdW single point of a molecule in the DFT code, with a search for lower electronic states, 2 runs (2 to 6 atoms): 10 to 52 s each on 8 vCPUs (AMD EPYC).", "HSE06-D3(BJ) single point of a molecule in the DFT code, with a search for lower electronic states (6 atoms): 12 s on one H200.", "HSE06-D3(BJ) single point of a molecule in the DFT code, with a search for lower electronic states (2 atoms): 10 s on 8 vCPUs (AMD EPYC).", "rev-vdW-DF2 single points on 7 structures in the DFT code, with a search for lower electronic states, 2 runs (129 to 135 atoms): 1,311 to 4,270 s each on 16 vCPUs (Intel Xeon).", "optB88-vdW single points on 7 structures in the DFT code, with a search for lower electronic states, 2 runs (129 to 135 atoms): 534 to 3,328 s each on 16 vCPUs (AMD EPYC, Intel Xeon).", "HSE06-D3(BJ) single points on 7 structures in the DFT code, with a search for lower electronic states, 2 runs (129 to 135 atoms): 2,497 to 2,567 s each on 16 vCPUs (AMD EPYC).", "r²SCAN+rVV10 force constants by finite differences in the DFT code, 4 runs (123 to 135 atoms): 86 to 1,056 s each on 16 vCPUs (AMD EPYC).", "r²SCAN+rVV10 force constants by finite differences in the DFT code (6 atoms): 429 s on 8 vCPUs (AMD EPYC)."]}